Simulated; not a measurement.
{"formula": "BaBAsO5", "space_group": "P3_121", "property": "electronic permittivity and Born charges", "method": {"name": "HSE06 perturbation theory, with the ions held, on the structure from r²SCAN", "program": "dft", "known_error": "In our tests of HSE06 on 19 crystals without moments, the electronic permittivity was typically 2% from the measured one, and at worst 35% too low."}, "notes": ["Those differ slightly, which adds to the error of any difference between the runs, and can by itself fail a check.", "The indices and the reflectance, at normal incidence, hold well below the gap and above the vibrations, and the polarisability is by Clausius and Mossotti's relation. A single permittivity is a mean over directions, and the single index and the reflectance follow from the mean electronic permittivity. The principal indices are listed lowest first, and the birefringence is their spread.", "Tensors have x along a and y in the plane of a and b, and a Born tensor is that of the atom at its site's listed position, with a row for each direction of the field. An element's sites are numbered in the structure's order.", "The structure's stability wasn't tested in HSE06.", "The remaining notes are on the crystal's structure and ground state.", "The gap in r²SCAN is typically 20 to 30% too narrow, by our tests."], "caution": "Some of these results are doubtful; see the notes after them.", "values": {"electronic_permittivity": 2.85, "refractive_index": 1.69, "principal_refractive_indices": [1.678, 1.678, 1.71], "birefringence": 0.032, "reflectance_below_the_gap": 0.066, "electronic_polarisability_Å3_per_formula_unit": 10.0, "electronic_permittivity_tensor": [[2.82, 0, 0], [0, 2.82, 0], [0, 0, 2.93]], "born_charges_e": [{"site": "Ba", "mean": 2.76, "tensor": [[2.52, 0, 0], [0, 2.93, 0.1], [0, 0.34, 2.82]]}, {"site": "B", "mean": 2.6, "tensor": [[2.3, 0, 0], [0, 2.73, -0.28], [0, -0.43, 2.78]]}, {"site": "As", "mean": 3.42, "tensor": [[3.64, 0, 0], [0, 3.0, -0.09], [0, 0.03, 3.61]]}, {"site": "O1", "mean": -1.83, "tensor": [[-1.38, 0, 0], [0, -1.6, -0.6], [0, -0.63, -2.52]]}, {"site": "O2", "mean": -1.81, "tensor": [[-1.82, 0.68, 0.43], [0.49, -2.01, -0.22], [0.47, -0.37, -1.6]]}, {"site": "O3", "mean": -1.66, "tensor": [[-1.13, -0.15, -0.13], [-0.23, -2.12, -0.37], [-0.09, -0.29, -1.74]]}]}, "structure": {"cell": {"a": 7.32, "c": 7.122}, "sites": [["Ba", "3a", 0.3905, 0, "1/3"], ["B", "3a", 0.9037, 0, "1/3"], ["As", "3b", 0.3951, 0, "5/6"], ["O", "3b", 0.9715, 0, "5/6"], ["O", "6c", 0.1438, 0.3225, 0.023], ["O", "6c", 0.1508, 0.5845, 0.3151]], "relaxed_in": "r²SCAN", "starting_structure": "a measured one from the Crystallography Open Database"}, "ground_state": {"method": "r²SCAN", "program": "dft", "energy_above_hull_meV_per_atom": 0, "magnetic_order": "none"}, "notes_on_the_results": {"notes": ["The field's k-mesh was a little too coarse. So HSE06's response is corrected by two thirds of the change that r²SCAN shows from that mesh to a converged one, since HSE06's electronic permittivity changed by about that share in our tests. Uncorrected, the mean electronic permittivity is 2.84.", "The remaining notes are on the crystal's structure and ground state.", "The crystal's relaxation began in space group P3_1 with 24 atoms in the primitive cell, and ended within 0.03 Å of the higher symmetry of space group P3_121."]}, "run_times": {"this_property": ["HSE06 single point (24 atoms, 9 k-points): 20 s on 16 vCPUs (AMD EPYC).", "HSE06 DFPT permittivity and Born charges with their ground state (24 atoms, 9 k-points): 6.7 min on 16 vCPUs (AMD EPYC).", "r²SCAN DFPT permittivity and Born charges with their ground state (24 atoms, 9 k-points): 46 s on 16 vCPUs (AMD EPYC).", "r²SCAN DFPT permittivity and Born charges with their ground state (24 atoms, 4×4×4 k-mesh, further k-points of its own for the field's response): 20 s on 16 vCPUs (AMD EPYC).", "Together these used 2.2 vCPU-hours."]}}